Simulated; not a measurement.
{"formula": "CeTe", "space_group": "Fm-3m", "property": "magnetic ground state among collinear orders", "method": {"name": "r²SCAN+rVV10", "program": "dft", "known_error": "On compounds of Ce, Yb and the actinides in our tests, it told rightly whether a magnet has a net moment or is an antiferromagnet in 29 of 41, and gave moments to 30 of 43 that have no magnetic order."}, "notes": ["The moments are spins alone, and a site's is that within a sphere whose radius is about 0.4 of its atom's shortest bond.", "The values with spin–orbit coupling rest on a further run, with no atom moved and the spins started along c. All the others leave it out. A small change in Ce's spin doesn't show that the coupling matters little.", "The polarisation is averaged over about 0.1 eV.", "r²SCAN leaves the 4f electron of trivalent Ce at the Fermi level, which can make an insulator a metal. A partly filled 4f shell has several states in r²SCAN, and a calculation can end in one that is up to 0.1 eV per atom above the lowest.", "r²SCAN+rVV10 can give a metal moments that are too large, or that the real one lacks, and can choose the wrong order.", "The moment on Ce is the spin alone, without the orbital moment, which opposes the spin and is usually larger."], "caution": "Some of these results are doubtful; see the notes after them.", "structure": {"cell": {"a": 6.407}, "sites": [["Ce", "4a", 0, 0, 0], ["Te", "4b", 0.5, 0.5, 0.5]], "relaxed_in": "r²SCAN+rVV10", "starting_structure": "a measured one from the Crystallography Open Database"}, "values": {"magnetic_order": "ferromagnetic", "kind_of_order_is_decided_in_this_method": true, "net_moment_μB_per_formula_unit": 1.29, "magnetisation_T": 0.23, "site_moments_μB": {"Ce": 1.16}, "spin_polarisation_at_fermi_level_percent": 48, "with_spin_orbit": {"sizes_of_spin_moments_μB": {"Ce": 1.19}, "net_spin_moment_μB_per_formula_unit": 1.35}, "without_it_on_the_same_k_points": {"sizes_of_spin_moments_μB": {"Ce": 1.15}, "net_spin_moment_μB_per_formula_unit": 1.27}, "list_of_orders_from_another_structure_or_filling": [{"order": "parallel spins", "energy_meV_per_magnetic_atom": 0}, {"order": "spins opposed in half of the Ce–Ce pairs at 4.53 Å, all at 6.39 Å and all at 6.42 Å", "energy_meV_per_magnetic_atom": 8.0}, {"order": "spins opposed in 2/3 of the Ce–Ce pairs at 4.53 Å, none at 6.39 Å and none at 6.42 Å", "energy_meV_per_magnetic_atom": 89}]}, "measured": ["The measured magnetic order is antiferromagnetic, in a type-II pattern, by neutron diffraction, at low temperature (Ott et al., Physical Review Letters, 1979).", "The measured ordered moment of its Ce atoms is 0.3 μB, at a low temperature (quoted by Kawarasaki et al., Journal of the Physical Society of Japan, 2011). In Ce the orbital moment opposes the spin and is often the larger, so the measured moment can't be compared with a calculated spin, and any nearness of the two is chance.", "A real order can be non-collinear, or repeat over a longer distance than any of the few arrangements that are calculated.", "An ordered moment that is measured by neutrons includes the orbital part, and in an antiferromagnet is lowered by zero-point fluctuations of the spins, while a calculated one is the spin within a sphere.", "Measured: ordered moment 0.3 μB (for Ce).", "Measured: ordered moment 0.2 μB (NaCl structure, for Ce)."], "ground_state": {"method": "r²SCAN+rVV10", "program": "dft", "energy_above_hull_meV_per_atom": 0}, "notes_on_the_results": {"notes": ["By their coarse meshes of k-points, the list's energies can be several meV off.", "The runs in the list of orders had another structure, spin state or filling of the orbitals than the ground state, so their energies don't measure the coupling of its spins.", "The pairs that Te bridges at over 140° are Ce–Te–Ce at 6.41 Å (180°).", "This is the lowest state found from 17 collinear starts. The list's distances and energies, per Ce, are from rougher runs with fewer k-points, on one structure close to the final one. With the two compared states relaxed and with the full k-points, the best other state lies 7.4 meV per Ce higher.", "Parallel spins gain 191 meV per Ce on leaving the crystal's symmetry, under which the electrons share a degenerate level's orbitals equally. That comes from filling some of those orbitals rather than others, together with the distortion, and mostly from the filling if the atoms hardly move.", "Spin–orbit coupling, which the search of orders leaves out, splits an f shell's levels by itself, so the real crystal may gain nothing by distorting.", "A distortion to a lower symmetry strains the crystal by up to 0.3%, which is averaged out in the structure that is given.", "Spin–orbit coupling takes the ground state's density of states at the Fermi level from 1.01 to 1.99 per eV per atom. So large a change may come from a sharp peak, and is then unreliable."]}}